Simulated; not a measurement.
{"formula": "CaPd4In8", "space_group": "I4/mmm", "property": "relaxed structure and formation energy", "method": {"name": "r²SCAN", "program": "dft", "known_error": "On alloys and other crystals with few anions or none in our tests, it missed measured formation enthalpies by 0.05 eV per atom and volumes by 1.5% on average. Its competing phases and elements may have used any of our builds. Put on one zero, their energies agreed within 0.13 meV per atom in nine of ten, but about one magnetic run in fifty ended in another state."}, "notes": ["A learned potential took the relaxation's first steps, and DFT finished it. No distortion of lower symmetry was looked for, except any that an order of spins or orbitals brings, so the crystal may be unstable against one.", "The hull is built from a list of measured and predicted phases of these elements, in the same method. Most of those were relaxed by a learned potential and then loosely by DFT, which in a few left the potential's cell as it was.", "In our tests the cohesive energies of 22 transition metals missed by 0.4 eV per atom on average, and a compound carries its elements' errors in proportion.", "The states at the Fermi level are averaged over about 0.1 eV.", "A label such as In1 counts that element's sites, in the structure's order.", "The formation energy is relative to fcc Ca, fcc Pd (ferromagnetic in r²SCAN, unlike the real metal; the moments lower that metal by about 10 meV per Pd atom) and tetragonal In.", "Our list of phases has no other structure of this formula, so none was compared."], "structure": {"cell": {"a": 9.574, "c": 5.808}, "sites": [["Ca", "2a", 0, 0, 0], ["Pd", "8f", 0.25, 0.25, 0.25], ["In", "8i", 0.3387, 0, 0], ["In", "8j", 0.2786, 0.5, 0]], "relaxed_in": "r²SCAN", "before_relaxation": {"source": "a calculated one from the Alexandria database", "space_group": "I4/mmm", "cell": {"a": 9.677, "c": 5.844}, "sites": [["Ca", "2a", 0, 0, 0], ["Pd", "8f", 0.25, 0.25, 0.25], ["In", "8i", 0.3389, 0, 0], ["In", "8j", 0.2797, 0.5, 0]]}}, "values": {"formation_energy_eV_per_atom": -0.494, "energy_above_hull_meV_per_atom": 71, "cohesive_energy_eV_per_atom": 3.39, "band_gap_eV": 0.0, "states_at_fermi_level_per_eV_per_atom": 0.36, "unenhanced_sommerfeld_coefficient_mJ_per_K2_per_mol_of_atoms": 0.85, "density_g_per_cm3": 8.64, "volume_Å3_per_atom": 20.48, "magnetic_order": "none", "dimensions_of_bonding": 3, "is_polar": false, "nearest_neighbours_Å": {"Pd–In": 2.81, "Ca–In": 3.24}, "neighbours": {"Ca": "12 In (4 at 3.24 and 8 at 3.60 Å) and 8 Pd at 3.68 Å", "Pd": "8 In (4 at 2.81 and 4 at 2.93 Å), 2 Pd at 2.90 Å and 2 Ca at 3.68 Å [icosahedron]", "In1": "4 Pd at 2.93 Å, 9 In (5 at 3.08 to 3.11 and 4 at 3.63 Å) and 1 Ca at 3.24 Å", "In2": "4 Pd at 2.81 Å, 6 In (2 at 3.00, 2 at 3.08 and 2 at 3.11 Å) and 2 Ca at 3.60 Å [distorted icosahedron]"}, "lowest_mixture_of_other_formulas": [{"formula": "Pd2In3", "space_group": "P-3m1", "share_of_atoms": 0.769, "formation_energy_eV_per_atom": -0.556, "structure_is_from": "the Materials Project"}, {"formula": "CaIn2", "space_group": "P6_3/mmc", "share_of_atoms": 0.231, "formation_energy_eV_per_atom": -0.594, "structure_is_from": "the Materials Project"}], "energy_above_that_mixture_meV_per_atom": 71}, "notes_on_the_results": {"notes": ["No lower state came from starting with parallel spins."]}, "run_times": {"relaxation_and_ground_state": ["The learned potential PET-MAD, first guess at the structure, which DFT may not use (13 atoms): 13 s on 4 vCPUs (AMD EPYC).", "r²SCAN single point, 5 runs (13 atoms): from 18 s (160 k-points, light settings) to 30 s (160 k-points, spin-polarised, light settings) on 4 vCPUs (Intel Xeon), summing to 1.8 min.", "r²SCAN relaxation, 2 runs (13 atoms): 14 s (320 k-points, 4 steps) and 26 s (160 k-points, 5 steps) on 16 vCPUs (Intel Xeon).", "r²SCAN single point with band energies (13 atoms, 160 k-points, bands at 84 k-points): 20 s on 16 vCPUs (Intel Xeon).", "Together these used 24 vCPU-minutes."]}}